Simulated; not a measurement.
{"formula": "Sr2YWO6", "space_group": "P2_1/c", "property": "orbital make-up of the electronic states", "method": {"name": "r²SCAN+U (U = 3 eV on W), with Löwdin's projections of the states", "program": "our DFT code", "known_error": "In our tests on eleven compounds of Cr to Ni, VASP's U, which acts on other orbitals than our DFT code's, gave the d states 1 to 9 points more of the valence edge, in one made the lowest empty state another band's, and moved the d states' centre up by up to 0.4 eV and the anion's p down by up to 0.6 in the five where those were compared, while another choice of orbitals often changes a share by 10 to 60% of itself."}, "notes": ["Our DFT code projects the states on free atoms' orbitals, made orthogonal by Löwdin's method, and our own script averages over energy, so counts and shares are approximate.", "A shell's centre is the mean energy of the middle 80% of its filled states, over all its element's atoms, and its marks are the means around their 10% and 90% points. Its count includes its share of the bonds, so a formally empty shell has one too.", "What a shell has below the lowest energy that is counted, as in the 2s bands of N, O and F, is left out, so its count can be short.", "Energies are from the valence-band top, and states are counted down to −12 eV. A shell may have gaps between its marks, so its centre is a mean and needn't be a level. Weight in a distant band can pull a mark far out, and the centre too.", "The U lowers the filled states of the shell that it acts on and raises the empty ones, so these figures depend on its size.", "The shares of the highest filled and the lowest empty state are means over any states that are degenerate with them. Those within 0.3 eV can differ, since a flatter band nearby can outweigh that state.", "The rest of the states lies in shells that aren't named, such as most elements' outer s, or in no orbital, as between the atoms. Most metals' empty p shells aren't projected on, so their neighbours' counts and shares take in part of that weight.", "The empty d shell of Sr is projected on for the shares, and not for the counts.", "The d shells of Sr and Y are wide enough to take in part of the neighbours' states, so their weight in the filled states can be too high.", "These states are calculated without spin–orbit coupling, which would split W 5d.", "The remaining notes are on the crystal's structure and ground state.", "The gap in r²SCAN+U may be too narrow, but a U on Mo or W can also open a gap in a crystal that is really a metal.", "The magnetic orders were compared without spin–orbit coupling, which is strong on W, and can change which is lowest.", "r²SCAN+U can choose the wrong magnetic order, or give one to a crystal that really has none.", "A U can give moments to a compound with one d electron that really has none, as it does the metal SrVO₃, and VO₂, whose ions really pair."], "caution": "The crystal's structure or ground state is in some doubt; see the notes after the results.", "values": {"filled_shells": {"Y 4d": {"electrons_per_atom": 1.3, "centre_eV": -4.71, "lower_mark_eV": -6.5, "upper_mark_eV": -2.9}, "W 5d": {"electrons_per_atom": 3.2, "centre_eV": -5.41, "lower_mark_eV": -6.6, "upper_mark_eV": -0.6}, "O 2p": {"electrons_per_atom": 5.1, "centre_eV": -4.2, "lower_mark_eV": -6.2, "upper_mark_eV": -2.8}}, "shares_within_0.3_eV_of_the_valence_band_top_percent": {"W 5d": 51, "O 2p": 38, "Y 4d": 4, "Sr 4d": 4, "the rest": 3}, "shares_within_0.3_eV_of_the_conduction_band_bottom_percent": {"W 5d": 66, "Y 4d": 15, "O 2p": 13, "Sr 4d": 4, "the rest": 2}, "shares_of_the_highest_filled_state_percent": {"W 5d": 50, "O 2p": 42, "Sr 4d": 3, "the rest": 4}, "shares_of_the_lowest_empty_state_percent": {"W 5d": 70, "Y 4d": 17, "O 2p": 7, "Sr 4d": 4, "the rest": 2}, "other_spins_edge_below_the_valence_band_top_eV": 2.54, "other_spins_edge_above_the_conduction_band_bottom_eV": 0.39, "top_and_bottom_have_opposite_spins": false}, "structure": {"cell": {"a": 5.788, "b": 5.832, "c": 10.154, "beta": 125.39}, "sites": [["Sr", "4e", 0.2478, 0.0379, 0.7524], ["Y", "2a", 0, 0, 0], ["W", "2d", 0.5, 0, 0.5], ["O", "4e", 0.1936, 0.1873, 0.4655], ["O", "4e", 0.2648, 0.7191, 0.4584], ["O", "4e", 0.3389, 0.0188, 0.2639]], "relaxed_in": "r²SCAN+U (U = 3 eV on W)", "starting_structure": "a calculated one from the Alexandria database"}, "ground_state": {"method": "r²SCAN+U", "program": "our DFT code", "energy_above_hull_meV_per_atom": 14, "magnetic_order": "ferromagnetic", "kind_of_order_is_decided_in_this_method": false}, "notes_on_the_results": {"notes": ["The remaining notes are on the crystal's structure and ground state.", "The lowest calculated mixture of competing phases rests on the fitted energy of W, with which that metal's compounds are usually off by 0.1 eV for each of its atoms, and seldom by over 0.3. Alloys and other metal-rich compounds of W are left out in r²SCAN+U, and one of them might lower the mixture.", "The magnetic order is undecided, since the lowest states are too close to rank with confidence.", "The gap depends on the order: in r²SCAN+U and on the same k-points, another state, with opposed spins and no net moment, has a gap that is 0.26 eV wider.", "The electrons with a U may settle in several states, and this is the lowest that a search found in this cell."]}, "run_times": {"this_property": ["Our DFT code, r²SCAN+U single point with density of states, 2 runs (20 atoms, 75 k-points, 700-point k-mesh for the density of states, spin-polarised): 77 s to 1.7 min each on 16 vCPUs (AMD EPYC).", "Of these, the runs added for the analysis of the shells (methods run: r²SCAN+U) used 21 vCPU-minutes.", "Of these, the runs added for the analysis of the band edges (methods run: r²SCAN+U) used 27 vCPU-minutes.", "A calculation may also rest on runs that weren't added for it."]}}